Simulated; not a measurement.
{"formula": "Cu6TaVS8", "space_group": "P-4m2", "property": "lattice thermal conductivity", "of": {"temperature_K": 300}, "method": {"name": "the phonons' Boltzmann equation with three-phonon, four-phonon and isotope scattering, and wave-like tunnelling between branches, on forces from r²SCAN", "program": "The DFT code, phono3py 4.13 and FourPhonon 1.3, with our own scripts for the force constants", "known_error": "In our test of r²SCAN near 300 K on 44 crystals that are bonded in three dimensions, it lay typically 13% above single crystals' measured values and 50% above polycrystals', and one in ten was off by a factor of 2."}, "notes": ["Ta and V are ordered here on sites with like surroundings, over which a real sample may mix them at random. The conductivity is the ordered model's. Scattering by disorder is left out, so the disordered alloy's may be several times lower, above all where it mixes unlike masses.", "The conductivity is a mean over directions, for the perfect lattice as it is at 0 K, whether or not that survives to this temperature.", "The force constants were fitted to the forces in 86 randomly displaced supercells, with Born charges found by perturbation theory with r²SCAN.", "The strongest bonds set the cubic forces' share, which says little of a loosely held atom.", "The carriers' medians are weighted by the heat that each mode carries, and that of the free path needn't be the product of the other two. These medians follow whichever modes still carry the heat, so more scattering can raise them.", "Branches are counted from the lowest at each wavevector.", "The phonons' mesh has 441 wavevectors, and a listed mode's share of the heat is that of all its equivalent wavevectors together. The modes nearest Γ also stand for the longer waves that the mesh misses, so their shares, and those of the lowest frequencies, depend on the mesh.", "Tunnelling between branches is in the conductivity, and is left out of the shares of the heat and of the medians.", "An element's sites are numbered in the order in which the structure lists them.", "Wavevectors q are in the reciprocal axes of the conventional cell.", "The values leave out spin–orbit coupling.", "The remaining notes are on the crystal's structure and ground state.", "r²SCAN puts Cu's and Ag's filled d levels too high, so such a compound's gap is typically 0.6 to 1.1 eV too narrow, and can close."], "structure": {"cell": {"a": 7.685, "c": 5.438}, "sites": [["Cu", "1a", 0, 0, 0], ["Cu", "1b", 0.5, 0.5, 0], ["Cu", "4i", 0.2461, 0.2461, 0.5], ["Ta", "1c", 0.5, 0.5, 0.5], ["V", "1d", 0, 0, 0.5], ["S", "4j", 0.2336, 0, 0.2647], ["S", "4k", 0.2546, 0.5, 0.2562]], "relaxed_in": "r²SCAN", "starting_structure": "a calculated one from the Materials Project"}, "values": {"conductivity_W_per_m_K": 5.5, "conductivity_by_axis_W_per_m_K": {"a": 5.4, "b": 5.4, "c": 5.8}, "isotopically_pure_conductivity_W_per_m_K": 5.5, "conductivity_in_100_nm_grains_W_per_m_K": 2.5, "conductivity_by_axis_within_one_100_nm_grain_W_per_m_K": {"a": 2.4, "b": 2.4, "c": 2.6}, "frequency_below_which_heat_is_carried_in_100_nm_grains_cm-1": {"50%": 49, "90%": 76}, "percent_of_heat_by_the_lowest_three_branches_in_100_nm_grains": 71, "lattice_thermal_diffusivity_mm2_per_s": 3.0, "isochoric_heat_capacity_MJ_per_m3_K": 1.84, "heat_carriers": {"median_free_path_nm": 96, "median_speed_km_per_s": 2.1, "median_lifetime_ps": 33, "percent_of_heat_capacity_that_carries_half_the_heat": 0.37}, "frequency_below_which_heat_is_carried_cm-1": {"50%": 35, "90%": 64}, "percent_of_heat_by_frequency_cm-1": {"0 to 20": 30, "20 to 30": 12, "30 to 40": 19, "40 to 50": 14, "50 to 60": 12, "60 to 70": 5, "70 to 80": 4, "over 80": 3}, "percent_of_heat_by_branch": {"1": 36, "2": 30, "3": 19, "4": 5, "5": 4, "6": 2, "7 to 48": 4}, "modes_that_carry_the_most_heat": [{"branch": 1, "at": "q = (1/7, 0, 0)", "equivalent_wavevectors": 4, "frequency_cm-1": 13, "speed_km_per_s": 2.1, "lifetime_ps": 590, "percent_of_heat": 10.3}, {"branch": 1, "at": "q = (0, 0, 1/9)", "equivalent_wavevectors": 2, "frequency_cm-1": 14, "speed_km_per_s": 2.0, "lifetime_ps": 550, "percent_of_heat": 5.1}, {"branch": 2, "at": "q = (0, 0, 1/9)", "equivalent_wavevectors": 2, "frequency_cm-1": 14, "speed_km_per_s": 2.0, "lifetime_ps": 550, "percent_of_heat": 5.1}, {"branch": 3, "at": "q = (1/7, 0, 0)", "equivalent_wavevectors": 4, "frequency_cm-1": 26, "speed_km_per_s": 4.0, "lifetime_ps": 62, "percent_of_heat": 3.8}, {"branch": 3, "at": "q = (1/7, 0, 1/9)", "equivalent_wavevectors": 8, "frequency_cm-1": 37, "speed_km_per_s": 3.8, "lifetime_ps": 36, "percent_of_heat": 3.7}, {"branch": 1, "at": "q = (1/7, 0, 1/9)", "equivalent_wavevectors": 8, "frequency_cm-1": 23, "speed_km_per_s": 2.5, "lifetime_ps": 78, "percent_of_heat": 3.5}, {"branch": 2, "at": "q = (1/7, 1/7, 0)", "equivalent_wavevectors": 4, "frequency_cm-1": 19, "speed_km_per_s": 2.0, "lifetime_ps": 260, "percent_of_heat": 3.5}, {"branch": 1, "at": "q = (1/7, 1/7, 0)", "equivalent_wavevectors": 4, "frequency_cm-1": 18, "speed_km_per_s": 2.0, "lifetime_ps": 230, "percent_of_heat": 3.0}], "heat_capacity_weighted_anharmonic_linewidth_percent_of_frequency": 2.2, "cubic_forces_at_classical_thermal_displacements_percent_of_harmonic": 19, "four_phonon_percent_of_heat_carrying_phonons_scattering": 12, "tunnelling_percent_of_conductivity": 2}, "ground_state": {"method": "r²SCAN", "program": "dft", "energy_above_hull_meV_per_atom": 0, "magnetic_order": "none"}, "notes_on_the_results": {"notes": ["The conductivity would be 14% higher without four-phonon scattering, and unchanged in the relaxation-time approximation.", "Our own correction for the longest sound waves, which phono3py's mesh samples poorly, gives 19% of the conductivity.", "The grains' walls are taken to scatter every phonon. The conductivity in grains includes 0.09 W/(m K) of tunnelling, which was calculated again with the walls' scattering added to the modes' widths. The values by axis within one grain include tunnelling.", "By the fitted force constants, the lowest optical mode at Γ is 46 cm⁻¹, moving the atoms mostly perpendicular to c, with 75% of its kinetic energy on Cu (75% on Cu3) and 25% on S (13% on S2 and 12% on S1); and the lowest mode of the waves that double the cell, at X, is 42 cm⁻¹, moving the atoms mostly along c, with 38% of its kinetic energy on Cu (24% on Cu3 and 13% on Cu2), 38% on Ta and 23% on S (21% on S2). A mode can be low because its atoms are heavy, so these shares needn't show which atom is held most loosely.", "A separate calculation of its harmonic spectrum, by frozen waves, found no imaginary mode at its own wavevectors."]}, "run_times": {"this_property": ["Drawing of randomly displaced supercells: 1 s on 4 vCPUs (Intel Xeon).", "r²SCAN single point, 90 runs: from 11 s (48 atoms, 6 k-points) to 60 s (80 atoms, 12 k-points) on 16 vCPUs (AMD EPYC), summing to 34 min.", "r²SCAN DFPT permittivity and Born charges with their ground state (16 atoms, 72 k-points, further k-points of its own for the field's response): 25 s on 16 vCPUs (AMD EPYC).", "phono3py and FourPhonon, phonon Boltzmann transport with three-phonon scattering and randomly sampled four-phonon processes, after a fit of force constants to given forces (16 atoms, 441 three-phonon q-points): 2.4 min on 16 vCPUs (AMD EPYC).", "Together these used 9.8 vCPU-hours."]}}